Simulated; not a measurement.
{"formula": "Y4NiRh3", "space_group": "Pmmm", "property": "plasma frequency and Fermi velocity", "method": {"name": "r²SCAN", "program": "The DFT code and BoltzTraP2 26.3.1", "known_error": "In our tests on 28 metals, its plasma frequencies missed the measured ones by 13% in the median and were mostly too high, most of all in the magnets Fe and FeSn, at 1.7 and 2.6 times the measured."}, "notes": ["BoltzTraP2 interpolated the bands from 1508 irreducible k-points. The sums over the Fermi surface are at 300 K, without spin–orbit coupling. The plasma frequency is Drude's, unscreened. All electrons are taken to have one mean free path λ, which isn't calculated. Correlations that make electrons heavier are left out."], "structure": {"cell": {"a": 3.383, "b": 4.833, "c": 9.667}, "sites": [["Y", "1a", 0, 0, 0], ["Y", "1c", 0, 0, 0.5], ["Y", "2r", 0, 0.5, 0.2478], ["Ni", "1f", 0.5, 0.5, 0], ["Rh", "1h", 0.5, 0.5, 0.5], ["Rh", "2s", 0.5, 0, 0.2498]], "relaxed_in": "r²SCAN", "starting_structure": "a calculated one from the Alexandria database"}, "values": {"plasma_frequency_eV": 4.62, "rms_fermi_velocity_1e5_m_per_s": 5.53, "resistivity_times_mean_free_path_1e-16_ohm_m2": 14.0, "lowest_plasma_frequency_eV": 3.77, "highest_plasma_frequency_eV": 5.15, "resistivity_times_mean_free_path_along_best_axis_1e-16_ohm_m2": 11.6, "resistivity_times_mean_free_path_along_worst_axis_1e-16_ohm_m2": 17.9}, "ground_state": {"method": "r²SCAN", "program": "dft", "energy_above_hull_meV_per_atom": 18, "magnetic_order": "none"}, "notes_on_the_results": {"notes": ["The plasma frequency is 5.15 eV along b, 4.83 along c and 3.77 along a, with a root mean square of 4.62. On their own k-mesh, these sums have 0.53 states per eV and atom at the Fermi level.", "The resistivity times λ is 11.6 × 10⁻¹⁶ Ω m² along b, 13.8 along c and 17.9 along a, with a harmonic mean of 14.0."]}, "run_times": {"this_property": ["r²SCAN single point with band energies (8 atoms, 288 k-points, bands at 92 k-points): 35 s on 4 vCPUs (AMD EPYC).", "r²SCAN single point with band energies, 7 runs (8 atoms, 288 k-points): from 12 s (bands at 225 k-points) to 21 s (bands at 320 k-points) on 16 vCPUs (AMD EPYC), summing to 1.8 min.", "BoltzTraP2, band interpolation and Boltzmann transport, 4 runs (8 atoms): from 12 s (10 bands, 225 irreducible k-points) to 23 s (10 bands, 1,508 irreducible k-points) on 4 vCPUs (AMD EPYC), summing to 63 s.", "Together these used 35 vCPU-minutes."]}}